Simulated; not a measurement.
{"formula": "Sr3Ti2MoO9", "space_group": "C2/m", "property": "phonon spectrum", "method": {"name": "harmonic phonons by finite displacements in r²SCAN+U", "program": "Our DFT code for the forces and phonopy 4.13 for the interpolation, with our own scripts for the force constants and sums", "known_error": "In our tests of r²SCAN, 11 of 136 crystals with a measured structure had an imaginary mode, and in 7 crystals whose lowest mode was at 20i to 73i cm⁻¹, VASP's lay within 9 cm⁻¹ of it."}, "notes": ["The force constants are from frozen waves at 8 distinct wavevectors, on a superlattice that is at least 11 Å across.", "Its magnetic state has less symmetry than its space group, as has any distortion that comes with it, which can split modes, and where it makes two kinds of one named point, the softer is listed.", "The LO–TO splitting is from Born charges and ε∞ found by perturbation theory in our DFT code with PBEsol+U, on the crystal as relaxed in PBEsol+U, with a U of 4.38 eV on Mo, so the longitudinal modes and the highest frequency are less sure than the rest.", "The zone's boundary is listed only where a wave doubles the cell.", "The dispersion's lines are in the reciprocal axes of the conventional cell, and run from Γ up to the wave that doubles the primitive cell. A point with * is interpolated, which is least sure for the lowest branches, and can make a real mode imaginary. At ζ = 0 the longitudinal modes have their shift for that direction. The moments make some equivalent directions unlike. Each line is only one of those, and its indices don't say which.", "A negative frequency is an imaginary one.", "Wavevectors q are in the reciprocal axes of the conventional cell.", "The remaining notes are on the crystal's structure and ground state.", "The gap in r²SCAN+U may be too narrow, but a U on Mo or W can also open a gap in a crystal that is really a metal.", "r²SCAN+U can choose the wrong magnetic order, or give one to a crystal that really has none.", "With a U, an order of the d orbitals can distort a crystal far more than it really does."], "caution": "Some of these results are doubtful; see the notes after them.", "structure": {"cell": {"a": 9.687, "b": 5.559, "c": 6.848, "beta": 90.68}, "sites": [["Sr", "2a", 0, 0, 0], ["Sr", "4i", 0.3334, 0, 0.6704], ["Ti", "4i", 0.3325, 0, 0.164], ["Mo", "2c", 0, 0, 0.5], ["O", "2b", 0, 0.5, 0], ["O", "4e", 0.25, 0.25, 0], ["O", "4i", 0.1739, 0, 0.3296], ["O", "8j", 0.0809, 0.2522, 0.6713]], "relaxed_in": "r²SCAN+U (U = 1.4 eV on Ti and 2.7 eV on Mo)", "starting_structure": "a calculated one from the Alexandria database"}, "values": {"has_imaginary_modes": true, "most_imaginary_frequency_cm-1": -105, "most_imaginary_at": "q = (0, 0, 1/2)", "highest_frequency_cm-1": 831, "optical_frequencies_at_gamma_cm-1": [91, 95, 100, 104, 108, 110, 113, 113, 113, 114, 117, 122, 125, 126, 136, 194, 197, 258, 262, 274, 283, 316, 319, 325, 328, 336, 370, 393, 410, 410, 415, 449, 460, 512, 518, 554, 562, 564, 580, 630, 816, 817], "frequencies_at_zone_boundary_cm-1": {"q = (0, 0, 1/2)": [-105, -96, -95, 79, 81, 82, 86, 112, 116, 125, 126, 127, 139, 152, 152, 164, 194, 204, 204, 218, 254, 265, 268, 283, 289, 310, 339, 350, 384, 397, 399, 409, 415, 430, 458, 475, 514, 517, 564, 567, 580, 628, 776, 783, 831], "q = (1, 0, 0)": [-83, 87, 94, 94, 99, 104, 107, 108, 111, 112, 149, 161, 176, 180, 192, 198, 201, 226, 238, 248, 251, 261, 262, 268, 268, 317, 327, 332, 345, 362, 371, 424, 440, 455, 467, 494, 496, 517, 563, 569, 577, 582, 774, 775, 820], "q = (1/2, 1/2, 0)": [-60, 90, 94, 97, 98, 99, 106, 107, 109, 120, 154, 161, 168, 173, 178, 196, 200, 221, 232, 253, 261, 262, 266, 297, 312, 315, 327, 339, 348, 360, 369, 431, 432, 444, 459, 495, 509, 515, 554, 558, 564, 621, 788, 793, 799], "q = (1, 0, 1/2)": [89, 94, 100, 101, 102, 104, 106, 110, 111, 113, 144, 144, 164, 169, 174, 179, 186, 196, 205, 244, 247, 250, 266, 271, 299, 322, 327, 329, 333, 383, 386, 388, 418, 447, 485, 516, 519, 526, 539, 554, 563, 583, 735, 809, 818], "q = (1/2, 1/2, 1/2)": [96, 99, 99, 101, 101, 102, 105, 112, 118, 126, 135, 151, 163, 169, 176, 186, 188, 236, 242, 260, 263, 264, 281, 284, 308, 312, 323, 324, 334, 345, 383, 390, 426, 453, 474, 492, 507, 529, 539, 555, 567, 622, 772, 796, 798]}, "dispersion_cm-1": {"(ζ, 0, 0)": {"ζ = 0": [0, 0, 0, 91, 95, 101, 104, 108, 110, 113, 113, 114, 117, 121, 122, 126, 131, 157, 194, 213, 263, 274, 277, 314, 319, 325, 328, 336, 370, 393, 408, 410, 415, 436, 449, 460, 516, 518, 554, 562, 580, 630, 724, 816, 817], "ζ = 1/2*": [-48, 61, 65, 96, 105, 107, 109, 110, 110, 114, 127, 140, 143, 147, 150, 165, 185, 190, 206, 244, 258, 260, 279, 283, 291, 293, 324, 335, 364, 387, 391, 424, 429, 437, 465, 484, 506, 518, 558, 561, 579, 608, 741, 803, 819], "ζ = 1": [-83, 87, 94, 94, 99, 104, 107, 108, 111, 112, 149, 161, 176, 180, 192, 198, 201, 226, 238, 248, 251, 261, 262, 268, 268, 317, 327, 332, 345, 362, 371, 424, 440, 455, 467, 494, 496, 517, 563, 569, 577, 582, 774, 775, 820]}, "(0, ζ, 0)": {"ζ = 0": [0, 0, 0, 91, 100, 104, 104, 108, 110, 113, 113, 113, 116, 117, 125, 126, 136, 148, 197, 241, 258, 273, 283, 316, 317, 325, 328, 336, 370, 393, 410, 410, 413, 444, 449, 460, 512, 521, 554, 564, 580, 630, 735, 816, 817], "ζ = 1/2*": [85, 89, 90, 97, 97, 100, 107, 112, 113, 113, 123, 144, 155, 175, 176, 223, 224, 227, 231, 233, 241, 260, 275, 294, 310, 321, 322, 336, 344, 384, 392, 396, 422, 451, 464, 494, 507, 526, 534, 558, 581, 611, 790, 792, 803], "ζ = 1": [-83, 87, 94, 94, 99, 104, 107, 108, 111, 112, 149, 161, 176, 180, 192, 198, 201, 226, 238, 248, 251, 261, 262, 268, 268, 317, 327, 332, 345, 362, 371, 424, 440, 455, 467, 494, 496, 517, 563, 569, 577, 582, 774, 775, 820]}, "(0, 0, ζ)": {"ζ = 0": [0, 0, 0, 91, 95, 104, 106, 110, 111, 113, 113, 114, 117, 117, 122, 126, 132, 151, 194, 237, 258, 263, 274, 315, 319, 325, 328, 336, 370, 393, 408, 410, 415, 427, 460, 466, 514, 518, 562, 564, 580, 630, 725, 816, 817], "ζ = 1/4*": [-68, -51, -43, 51, 51, 86, 99, 100, 106, 121, 122, 123, 124, 139, 147, 154, 158, 173, 207, 258, 259, 259, 274, 275, 292, 309, 350, 359, 372, 394, 395, 415, 417, 428, 454, 474, 514, 517, 563, 565, 580, 629, 744, 804, 826], "ζ = 1/2": [-105, -96, -95, 79, 81, 82, 86, 112, 116, 125, 126, 127, 139, 152, 152, 164, 194, 204, 204, 218, 254, 265, 268, 283, 289, 310, 339, 350, 384, 397, 399, 409, 415, 430, 458, 475, 514, 517, 564, 567, 580, 628, 776, 783, 831]}}, "density_of_states": {"bin_width_cm-1": 50, "percent_of_modes": [1, 9, 16, 9, 8, 9, 9, 6, 5, 5, 6, 6, 2, 0, 0, 3, 3], "percent_imaginary": 1.0}, "mean_frequency_cm-1": null, "zero_point_energy_meV_per_atom": null, "vibrational_entropy_J_per_K_mol_atoms": null, "isochoric_heat_capacity_J_per_K_mol_atoms": null}, "ground_state": {"method": "r²SCAN+U", "program": "our DFT code", "energy_above_hull_meV_per_atom": 7, "magnetic_order": "antiferromagnetic"}, "notes_on_the_results": {"notes": ["There are imaginary modes at 4 of the 8 wavevectors that were calculated. The lowest calculated mode is 105i cm⁻¹ at q = (0, 0, 1/2). It has 100% of its kinetic energy on O. O moves furthest. So the crystal would distort at 0 K, unless zero-point motion prevents it. Heat can make such a structure stable, which harmonic phonons can't show.", "The optical frequencies at Γ are without the shift of the longitudinal modes, which takes none above the highest.", "The sums over the modes don't count as values, since they need every mode to be real. With every imaginary mode, which is 1.0% of all, taken as a real one of the same size, the sums over the zone give a mean frequency of 315 cm⁻¹, a zero-point energy of 58.6 meV per atom, and at 298 K an entropy of 22.9 and a heat capacity of 20.0 J/(K·mol of atoms). The lowest gap in the spectrum runs from 630 to 714 cm⁻¹.", "The forces are those of its calculated antiferromagnetic order at 0 K.", "Its d or f orbitals are ordered, and how its modes split depends on which of their states the search found.", "The remaining notes are on the crystal's structure and ground state.", "The crystal's relaxation began in space group P-3m1 with 15 atoms in the primitive cell, and didn't keep that symmetry."]}, "run_times": {"this_property": ["Our DFT code, r²SCAN+U single point, 232 runs (spin-polarised): from 63 s (30 atoms, 192 k-points) to 4.3 min (60 atoms, 96 k-points) on 16 vCPUs (AMD EPYC), summing to 11 h.", "Our DFT code, PBEsol+U single point, 6 runs (30 atoms, spin-polarised): from 10 s (24 k-points) to 34 s (144 k-points) on 16 vCPUs (AMD EPYC), summing to 91 s.", "Our DFT code, PBEsol+U search for the lowest filling of the orbitals (30 atoms, 8 k-points, spin-polarised, light settings): 85 s on 4 vCPUs (AMD EPYC).", "Our DFT code, PBEsol+U relaxation, 2 runs (30 atoms, spin-polarised): 34 s (120 k-points, 2 steps) and 49 s (64 k-points, 9 steps) on 16 vCPUs (AMD EPYC).", "Our DFT code, PBEsol+U single point with band energies, 3 runs (30 atoms, 120 k-points, spin-polarised): from 29 s (bands at 15 k-points) to 74 s (bands at 196 k-points) on 16 vCPUs (AMD EPYC), summing to 2.4 min.", "Our DFT code, PBEsol+U DFPT permittivity and Born charges with their ground state (30 atoms, 120 k-points, further k-points of its own for the field's response, spin-polarised): 9.2 min on 16 vCPUs (AMD EPYC).", "phonopy, phonon spectrum and thermal properties from given force constants (15 atoms): 6 s on 4 vCPUs (AMD EPYC).", "phonopy, phonon density of states from given force constants (15 atoms): 3 s on 4 vCPUs (AMD EPYC).", "phonopy, phonon dispersion from given force constants (15 atoms): 2 s on 4 vCPUs (AMD EPYC).", "Together these used 181 vCPU-hours."]}}